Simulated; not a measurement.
{"formula": "Tl2HfSe3", "space_group": "P2_1/m", "property": "point defect", "of": {"defect": "Br on Se's site", "site": ["Se", "2e", 0.1307, 0.25, 0.69]}, "method": {"name": "r²SCAN+rVV10 supercell at one k-point, searched from several starting structures in PBEsol, corrected for its size, and set against HSE06's band edges", "program": "VASP 6.6.1, with our DFT code for the band edges and the permittivity, and pydefect 0.10.1 for the correction"}, "notes": ["Only the nearest neighbours are listed, so longer bonds may be left out.", "The remaining notes are on the crystal's structure and ground state.", "Without spin–orbit coupling, a narrow gap in r²SCAN+rVV10 of a compound of Sb, Te, Hg or Tl can be too wide as well as too narrow.", "With spin–orbit coupling a gap in r²SCAN+rVV10 is usually too narrow, so it needn't be nearer the real one than the gap without."], "caution": "Some of these results are doubtful; see the notes after them.", "values": {"host_band_gap_eV": 1.02, "stable_charges": [1, 0], "transition_levels": [{"charges": "+1/0", "above_valence_band_eV": 1.01, "below_conduction_band_eV": 0.01, "kind": "shallow donor"}], "formation_energy_with_fermi_level_at_valence_band_top_eV": {"+1": -0.26, "0": 0.75}, "formation_energy_with_fermi_level_in_mid_gap_eV": 0.25, "growth_for_these_energies": {"favours_the_defect": "most", "chemical_potentials_from_elements_at_0_K_eV": {"Br": -1.91, "Se": -1.53}, "in_equilibrium_with": ["elemental Tl", "solid HfSe₂ from the Materials Project", "solid TlBr from the Materials Project"]}}, "structure": {"cell": {"a": 8.146, "b": 3.882, "c": 10.623, "beta": 97.39}, "sites": [["Tl", "2e", 0.0639, 0.25, 0.1587], ["Tl", "2e", 0.7504, 0.25, 0.5038], ["Hf", "2e", 0.4101, 0.25, 0.8345], ["Se", "2e", 0.1307, 0.25, 0.69], ["Se", "2e", 0.4526, 0.25, 0.2891], ["Se", "2e", 0.6913, 0.25, 0.0139]], "relaxed_in": "r²SCAN+rVV10", "starting_structure": "a measured one from the Crystallography Open Database"}, "ground_state": {"method": "r²SCAN+rVV10", "program": "our DFT code", "energy_above_hull_meV_per_atom": 0, "magnetic_order": "none"}, "notes_on_the_results": {"notes": ["Charges from +1 to −1 were calculated, in a supercell of 48 atoms whose images lie 11.3 Å apart. There, at one mean-value k-point, away from Γ, VASP relaxed twelve defect structures with PBEsol, and then, with r²SCAN+rVV10, the best at each charge that the defect held. A relaxation stops, often at its first step in the second functional, once it is predicted to gain under 4 meV more in the first or 8 meV in the second, and that gain is counted. One that runs out of steps may have up to 50 meV left. The size correction (after Kumagai and Oba) uses a static permittivity of 21 to 29 by axis. Of three sites it is on the one that is lowest at a charge of +1, by 0.22 and 0.39 eV in PBEsol. Its other charges were started only there, and on another site its levels may differ.", "Aligned by the mean electrostatic potential, HSE06's valence-band top lies 0.08 eV below r²SCAN+rVV10's, and its conduction-band bottom 0.20 eV above r²SCAN+rVV10's, whose gap is 0.75 eV with the supercell's settings. These values leave out spin–orbit coupling, which narrows the ground state's gap by 0.13 eV. Unless it is said below, a deep level stays put while those edges move, so its depth changes by that edge's shift.", "The level (+1/0) is shallow: no deeper state of its electron was found by a search that began in PBEsol, and a hydrogen-like model with a calculated band mass of 0.57 free-electron masses binds it by roughly 0.012 eV.", "At a charge of +1, it has 1 Hf at 2.73 Å and 4 Tl at 3.22 to 3.27 Å, where Se had 1 Hf at 2.58 Å and 4 Tl at 3.08 Å.", "At a charge of −1 the extra electrons spread widely from each of the search's usual starting structures that settled in PBEsol, whose conduction band lies too low. A DX centre isn't ruled out.", "Br₂ is taken as no richer than at 1000 K and 1 bar, and all else is at 0 K. With the Fermi level less than 0.26 eV above the valence-band top its energy is below zero, so it would form until it had pushed the Fermi level back."], "on_the_method": {"known_error": "Twenty donors' levels were 0.15 eV from measured ones on average, but the seven deeper than 0.1 eV were 0.4 off and the worst 1.4; formation energies were 0.5 eV off for Schottky and Frenkel pairs, nearly all in halides, and a like calculation of neutral oxygen vacancies was 0.8 eV off."}}, "run_times": {"this_property": ["Our DFT code, r²SCAN single point, 2 runs (12 atoms): 16 s (30 k-points) and 35 s (120 k-points) on 4 vCPUs (AMD EPYC).", "Our DFT code, r²SCAN single point with band energies (12 atoms, 72 k-points, bands at 137 k-points): 18 s on 16 vCPUs (AMD EPYC).", "Our DFT code, r²SCAN single point with band energies (12 atoms, 72 k-points, bands at 28 k-points): 30 s on 4 vCPUs (AMD EPYC).", "Our DFT code, HSE06 single point with band energies (12 atoms, 48 k-points, bands at 1 k-point): 3.3 min on 16 vCPUs (AMD EPYC).", "Our DFT code, r²SCAN single point with band energies (12 atoms, 70 k-points, bands at 4 k-points): 19 s on 4 vCPUs (AMD EPYC).", "Our DFT code, r²SCAN DFPT Γ-point phonons, permittivity and Born charges with their ground state (12 atoms, 72 k-points, 270-point k-mesh for the density and further k-points of its own for the field's response): 11 s on one H100 GPU.", "pydefect, finite-size charge corrections, 11 runs: 2 s each on 4 vCPUs (AMD EPYC), summing to 22 s.", "Its runs, timed or not, include those on the perfect crystal, and any on an element, but not those behind its hull of competing phases."]}}